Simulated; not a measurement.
{"formula": "CaAg2SiSe4", "space_group": "I222", "property": "point defect", "of": {"defect": "Li on Ca's site"}, "method": {"name": "HSE06 supercell at one k-point, with the atoms held where r²SCAN+rVV10 left them after a search in PBEsol, and corrected for its size", "program": "VASP 6.6.1, with our DFT code for the band gap and the permittivities, and pydefect 0.10.1 for the correction"}, "notes": ["Charges from +1 to −1 were calculated, in a supercell of 48 atoms whose images lie 10.4 Å apart. There, at one mean-value k-point, away from Γ, VASP relaxed nine defect structures with PBEsol, and then, with r²SCAN+rVV10, the best at each charge that the defect held. A relaxation stops, often at its first step in the second functional, once it is predicted to gain under 4 meV more in the first or 8 meV in the second, and that gain is counted. One that runs out of steps may have up to 50 meV left. The size correction (after Kumagai and Oba) uses a static permittivity of 11.0 to 18.7 by axis.", "Only the nearest neighbours are listed, so longer bonds may be left out.", "A shallow level's depth isn't the hybrid's own, since the model takes its mass and permittivity from the study in r²SCAN.", "The remaining notes are on the crystal's structure and ground state.", "r²SCAN+rVV10 puts Cu's and Ag's filled d levels too high, so such a compound's gap is typically 0.6 to 1.1 eV too narrow, and can close."], "caution": "Some of these results are doubtful; see the notes after them.", "values": {"host_band_gap_eV": 0.8, "stable_charges": [0, -1], "transition_levels": [{"charges": "0/-1", "above_valence_band_eV": 0.02, "below_conduction_band_eV": 0.78, "kind": "shallow acceptor"}]}, "structure": {"cell": {"a": 7.099, "b": 7.331, "c": 7.322}, "sites": [["Ag", "4g", 0, 0.2983, 0], ["Ca", "2b", 0.5, 0, 0], ["Si", "2c", 0, 0, 0.5], ["Se", "8k", 0.1851, 0.1773, 0.318]], "relaxed_in": "r²SCAN+rVV10", "starting_structure": "a calculated one, made by putting other elements into a structure from the Materials Project or the Crystallography Open Database and relaxing it with the learned potential PET-OMat"}, "ground_state": {"method": "r²SCAN+rVV10", "program": "our DFT code", "energy_above_hull_meV_per_atom": 42, "magnetic_order": "none"}, "notes_on_the_results": {"notes": ["VASP then ran HSE06 on two of the defect's structures and on the perfect cell, with the atoms held. Those are the states that were stable in r²SCAN or might become so, and the hybrid hasn't tested any other charge. The valence-band top is the perfect cell's highest level, moved by r²SCAN's step from its k-point to the true top, and the gap of 0.8 eV is HSE06's by our DFT code.", "As the Fermi level rises through the gap, the defect's charge goes from 0 to −1. (0/−1) is shallow: no deeper state of its hole was found, and a hydrogen-like model with a calculated band mass of 0.32 free-electron masses binds it by roughly 0.02 eV. No positive state was found to be stable in the gap.", "Counting from the valence-band top, the study from r²SCAN+rVV10's energies, in the same gap, has (0/−1) shallow, about 0.02 eV from the valence-band top by a hydrogen-like model.", "At a charge of −1, it has 4 Se at 2.67 to 2.90 Å and 1 Si at 3.44 Å, where Ca had 8 Se at 3.02 to 3.48 Å and 2 Si at 3.67 Å (of which 1 Si is now 4.06 Å away and 4 Se are now 3.77 to 4.40 Å away), and lies 0.9 Å off the site.", "In HSE06 some of the charge is in a band at a charge of 0, so that state is left out.", "At a charge of −1 at least one starting structure didn't settle, or rearranged the whole cell, and is left out.", "These further numbers aren't settled. A state at a charge of 0 isn't counted, since some of the charge is in a band. If it is counted, then by HSE06's own states, at 0 and −1, (0/−1) lies 0.58 eV inside the valence band. The energy of so spread a hole depends on the cell. At its one k-point, the perfect crystal's highest filled level lies 0.74 eV below the valence-band top, and the hole gains up to 0.11 eV by exchange with itself."], "on_the_method": {"known_error": "Only two deep acceptors' levels were checked, which were 0.06 and 0.13 eV deeper than measured."}}, "run_times": {"this_property": ["Our DFT code, r²SCAN single point, 2 runs (8 atoms): 9 s (4×4×4 k-mesh) and 13 s (192 k-points) on 4 vCPUs (AMD EPYC).", "Our DFT code, r²SCAN single point with band energies, 2 runs (8 atoms, 108 k-points): 13 s (bands at 8 k-points) and 32 s (bands at 102 k-points) on 4 vCPUs (AMD EPYC).", "Our DFT code, HSE06 single point, 2 runs (8 atoms, 96 k-points): 8.1 to 8.9 min each on 16 vCPUs.", "Our DFT code, r²SCAN single point with band energies (8 atoms, 108 k-points, bands at 4 k-points): 13 s on 4 vCPUs (AMD EPYC).", "Our DFT code, r²SCAN DFPT Γ-point phonons, permittivity and Born charges with their ground state (8 atoms, 108 k-points, 500-point k-mesh for the density and further k-points of its own for the field's response): 3.3 min on 4 vCPUs (AMD EPYC 9R45).", "pydefect, finite-size charge corrections, 8 runs: 2 to 3 s each on 4 vCPUs, summing to 17 s.", "Its runs, timed or not, include those on the perfect crystal, and the semilocal search for the defect's structures."]}}